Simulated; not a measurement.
{"formula": "Zr3NiRhAuAl3", "space_group": "P-6", "property": "orbital make-up of the electronic states", "method": {"name": "r²SCAN, with Löwdin's projections of the states", "program": "our DFT code", "known_error": "In our tests on 61 crystals, our DFT code and VASP agreed within 0.05 eV on a centre and 1 point on a share nine times in ten, but another choice of orbitals often changes a share by 10 to 60% of itself, and typically moves a centre by 0.1 eV, or by 0.3 for an early metal's d and 0.7 for a metal's p."}, "notes": ["Our DFT code projects the states on free atoms' orbitals, made orthogonal by Löwdin's method, and our own script averages over energy, so counts and shares are approximate.", "A shell's centre is the mean energy of the middle 80% of its filled states, over all its element's atoms, and its marks are the means around their 10% and 90% points. Its count includes its share of the bonds, so a formally empty shell has one too.", "Energies are from the Fermi level, and states are counted down to −12 eV, or −17 for Zr 4d and Al 3p. A shell may have gaps between its marks, so its centre is a mean and needn't be a level. Weight in a distant band can pull a mark far out, and the centre too.", "Densities of states are of both spins, and are converged to about 5%, except beside narrow peaks and in dips. Those at the Fermi level are averaged over about 0.1 eV, so beside a steep edge they take in its tail.", "The rest of the states lies in shells that aren't named, such as most elements' outer s, or in no orbital, as between the atoms. Most metals' empty p shells aren't projected on, so their neighbours' counts and shares take in part of that weight.", "These states are calculated without spin–orbit coupling, which would split Au 5d."], "values": {"filled_shells": {"Zr 4d": {"electrons_per_atom": 3.0, "centre_eV": -2.52, "lower_mark_eV": -5.7, "upper_mark_eV": -0.5}, "Ni 3d": {"electrons_per_atom": 8.9, "centre_eV": -2.41, "lower_mark_eV": -3.5, "upper_mark_eV": -1.3}, "Rh 4d": {"electrons_per_atom": 8.2, "centre_eV": -3.35, "lower_mark_eV": -4.4, "upper_mark_eV": -1.9}, "Au 5d": {"electrons_per_atom": 9.5, "centre_eV": -5.73, "lower_mark_eV": -6.5, "upper_mark_eV": -4.3}, "Al 3p": {"electrons_per_atom": 2.4, "centre_eV": -3.07, "lower_mark_eV": -6.6, "upper_mark_eV": -0.6}}, "states_at_the_fermi_level_per_eV_per_atom": 0.26, "mean_states_per_eV_per_atom_in_ranges_from_the_fermi_level": {"−1.5 to 0 eV": 0.61, "−0.3 to 0 eV": 0.37, "0 to 0.3 eV": 0.29, "0 to 1.5 eV": 0.63}, "shares_at_the_fermi_level_percent": {"Zr 4d": 51, "Al 3p": 16, "Ni 3d": 8, "Rh 4d": 8, "Au 5d": 3, "the rest": 13}, "states_at_the_fermi_level_per_eV_per_atom_of_its_element": {"Zr 4d": 0.4, "Ni 3d": 0.2, "Rh 4d": 0.19, "Au 5d": 0.076, "Al 3p": 0.13}}, "structure": {"cell": {"a": 7.113, "c": 3.535}, "sites": [["Zr", "3j", 0.0168, 0.4057, 0], ["Ni", "1a", 0, 0, 0], ["Rh", "1d", "1/3", "2/3", 0.5], ["Au", "1f", "2/3", "1/3", 0.5], ["Al", "3k", 0.2439, 0.2406, 0.5]], "relaxed_in": "r²SCAN", "starting_structure": "a calculated one from the Open Quantum Materials Database"}, "ground_state": {"method": "r²SCAN", "program": "our DFT code", "energy_above_hull_meV_per_atom": 5, "magnetic_order": "none"}, "notes_on_the_results": {"notes": ["Within 1.5 eV of the Fermi level the density of states, per eV and atom and averaged over about 0.1 eV, is highest (1.08) at +0.95 eV. It stays above half of that from +0.43 to +1.18 eV. Within 1.5 eV of the Fermi level it is lowest (0.26) at the Fermi level."]}, "run_times": {"this_property": ["Our DFT code, r²SCAN single point with density of states (9 atoms, 360 k-points, 2,299-point k-mesh for the density of states): 25 s on 16 vCPUs (AMD EPYC)."]}}